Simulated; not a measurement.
{"formula": "SrAcCuO4", "space_group": "Cmcm", "property": "band gap", "method": {"name": "HSE06, without phonons or spin–orbit coupling, but for the values that name the coupling", "program": "dft", "known_error": "In our tests on nine magnetic oxides of copper, HSE06's gap was always wider than the measured one, by 1.4 eV on average."}, "notes": ["That is with the moments along c, and is only an estimate, since a magnet's band edges may be other states in the two methods.", "Coordinates of k are in the reciprocal axes of the conventional cell.", "The remaining notes are on the crystal's structure and ground state.", "r²SCAN can choose the wrong magnetic order, or give one to a crystal that really has none."], "structure": {"cell": {"a": 5.475, "b": 12.783, "c": 5.487}, "sites": [["Sr", "4c", 0, 0.1096, 0.25], ["Cu", "4c", 0, 0.7512, 0.25], ["Ac", "4c", 0, 0.3871, 0.25], ["O", "4c", 0, 0.584, 0.25], ["O", "4c", 0, 0.9123, 0.25], ["O", "8d", 0.25, 0.25, 0]], "relaxed_in": "r²SCAN", "starting_structure": "a calculated one from the Alexandria database"}, "values": {"band_gap_eV": 1.93, "gap_type": "direct", "valence_top_at": "zone-boundary point k = (0, 0, 0.5)", "conduction_bottom_at": "zone-boundary point k = (0, 0, 0.5)", "least_direct_gap_eV": 1.93, "band_gap_with_spin_orbit_eV": 1.93, "sizes_of_the_largest_moments_within_atomic_spheres_μB": {"Cu": 0.97, "O": 0.21}}, "ground_state": {"method": "r²SCAN", "program": "dft", "energy_above_hull_meV_per_atom": 0, "band_gap_eV": 0.65, "band_gap_with_spin_orbit_eV": 0.65, "magnetic_order": "antiferromagnetic"}, "notes_on_the_results": {"notes": ["Spin–orbit coupling doesn't change the gap in r²SCAN on this structure, and so is taken not to change HSE06's."]}, "run_times": {"this_property": ["HSE06 single point with band energies (14 atoms, 36 k-points, bands at 4 k-points, spin-polarised): 51 s on 32 vCPUs (Intel Xeon)."]}}